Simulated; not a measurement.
{"formula": "Mn2B", "space_group": "I4/mcm", "property": "relaxed structure and ground state", "method": {"name": "r²SCAN", "program": "VASP 6.6.1", "in_general": "The crystal is relaxed with density functional theory in VASP, a plane-wave PAW code, using r²SCAN, a meta-GGA functional, with spin. DFT starts from a learned potential's guess (PET-MAD or PET-OMat) where that lies near the starting structure, and from the starting structure too where the guess goes far. A few collinear magnetic orders are tried wherever a moment survives, and the relaxation keeps the starting symmetry unless such an order lowers it. All this is at 0 K, for perfectly ordered crystals, without zero-point energy, spin–orbit coupling, a Hubbard U or long-range dispersion forces. VASP gives the energies, forces and stresses, and our own optimiser moves the atoms and the cell, with the stress corrected for the finite cutoff.", "caveats": ["In our tests r²SCAN made most magnetic metals' net moments too large, a few by over half. A weak moment can be several times too large, and even a large one may not be real."]}, "notes": ["In our tests r²SCAN made most magnetic metals' net moments too large, a few by over half. A weak moment can be several times too large, and even a large one may not be real."], "structure": {"cell": {"a": 5.102, "c": 4.235}, "sites": [["Mn", "8h", 0.1625, 0.6625, 0], ["B", "4a", 0, 0, 0.25]], "relaxed_in": "r²SCAN", "starting_structure": "a measured one from the Crystallography Open Database", "before_relaxation": {"space_group": "I4/mcm", "cell": {"a": 5.148, "c": 4.208}, "sites": [["Mn", "8h", 0.163, 0.663, 0], ["B", "4a", 0, 0, 0.25]]}}, "values": {"volume_Å3_per_atom": 9.19, "density_g_per_cm3": 7.27, "formation_energy_eV_per_atom": -0.269, "cohesive_energy_eV_per_atom": 4.48, "band_gap_eV": 0.0, "magnetic_order": "ferrimagnetic", "net_spin_moment_μB_per_formula_unit": 0.06, "largest_atomic_spin_moment_μB": 2.62}, "measured": ["Measured at an unlisted temperature: a = 5.148 Å and c = 4.208 Å (Acta Chemica Scandinavica, 1950; COD 1511237). The relaxed volume is 1.1% smaller. In the measured cell, the relaxed fractional coordinates put every atom within 0.01 Å of its measured place."], "notes_on_the_results": {"notes": ["Relaxed Mn₂B: space group I4/mcm, 6 atoms in the primitive cell, 9.19 Å³ per atom, 7.27 g/cm³", "Neighbours: Mn has 4 B at 2.18 Å and 11 Mn at 2.34 to 2.70 Å. B has 2 B at 2.12 Å and 8 Mn at 2.18 Å.", "Formation energy: −0.269 eV per atom, from antiferromagnetic δ-Mn (space group Im-3m, lower in r²SCAN than its usual form) and α-rhombohedral B (space group R-3m).", "Cohesive energy: 4.48 eV per atom, from free atoms. The elements' own are Mn 3.23, B 6.16.", "Magnetism: ferrimagnetic, with a net moment of 0.06 μB per formula unit (μ₀M = 0.024 T). Spins are opposed in all of the Mn–Mn pairs at 2.34 Å and in all at 2.47 Å. The moments within atomic spheres, whose radii are about 0.4 of each atom's shortest bond and so grow with it, are Mn 2.55, 0.10 and −2.62 μB.", "This is the lowest state found from 17 collinear starts. On the structure relaxed from parallel spins, rougher runs with fewer k-points give the states these energies in meV per magnetic atom, by the share of Mn–Mn pairs that are opposed: half at 2.40 Å, half at 2.44 Å and half at 2.69 Å, −254; all at 2.40 Å, all at 2.44 Å and half at 2.69 Å (2.1 μB on Mn), −216; all at 2.40 Å, half at 2.44 Å and half at 2.69 Å (2.1 μB on Mn), −95; all at 2.40 Å, none at 2.44 Å and half at 2.69 Å (2.0 μB on Mn), −93; parallel (2.0 μB on Mn), 0. The order that ends lowest has all at 2.40 Å and all at 2.44 Å opposed. With each relaxed and with the full k-points, this state lies 279 meV per magnetic atom below parallel spins. The list leaves out further states, from −0.3 up. The atoms that count as magnetic here are half of the Mn.", "This order strains the crystal by up to 1.0% and shifts atoms by up to 0.01 Å, which is averaged out in the structure above.", "Band gap (r²SCAN): none, so it is a metal. The density of states at the Fermi level, averaged over about 0.1 eV, is 0.30 per eV per atom. Its spin polarisation is 36%, in favour of the minority spin."], "on_the_method": {"caveats": ["Its ground state is ferrimagnetic by opposed spins, unequal in size or number, on sites that are all alike in the starting structure."]}}, "run_times": {"this_calculation": ["VASP, r²SCAN single point, 20 runs: from 59 s (6 atoms, 8×8×8 k-mesh, light settings) to 1.8 h (12 atoms, 256 k-points, spin-polarised, light settings) on 4 vCPUs, summing to 2.9 h.", "VASP, r²SCAN single point, 4 runs (spin-polarised): from 1.7 min (6 atoms, 864 k-points) to 3.9 min (12 atoms, 256 k-points, light settings) on 16 vCPUs, summing to 13 min.", "The learned potential PET-OMat, finite-difference Hessian to precondition DFT's relaxation, 6 runs (6 atoms): 7 to 9 s each on 4 vCPUs (AMD EPYC), summing to 47 s.", "VASP, r²SCAN relaxation, 6 runs (6 atoms, spin-polarised): from 2.8 min (7×7×7 k-mesh, 4 steps) to 9.4 min (864 k-points, 5 steps) on 16 vCPUs, summing to 34 min.", "VASP, r²SCAN single point with band energies (6 atoms, 864 k-points, bands at 367 k-points, spin-polarised): 9.2 min on 16 vCPUs (AMD EPYC).", "Together these used 26 vCPU-hours."]}}